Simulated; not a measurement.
{"formula": "La2CrRh3As4", "space_group": "P-4m2", "property": "electric field gradients and quadrupole couplings", "method": {"name": "r²SCAN", "program": "dft", "known_error": "In our tests on 74 crystals, none a known magnet or with a U, 83 quadrupole couplings lay typically 10% from the measured ones, but small ones can be far off, and in four salts with nearly degenerate d orbitals Fe's Mössbauer splittings were mostly 1.6 to 3 times too large."}, "notes": ["The gradients are for atoms at rest. Vzz is the tensor's principal value of largest size. A coupling is the size of eQVzz/h, for the isotope's tabulated quadrupole moment Q (Stone, IAEA, INDC(NDS)-0833, 2021). A site's number counts its element's sites in the structure's order.", "The gradients are those of the magnetic state, whose order, uneven filling of the orbitals or slight distortion can give a site a gradient or an asymmetry that the structure's symmetry forbids. Where it makes a site's atoms differ, the largest is given. An NQR line leaves out the hyperfine field of that order, which would split it.", "The remaining notes are on the crystal's structure and ground state.", "r²SCAN puts the magnetic metals Cr, Fe and Co too low in energy beside many of their compounds, so one that has been made can seem unstable, most of all where that element is among its competing phases.", "r²SCAN can give a metal moments that are too large, or that the real one lacks, and can choose the wrong order."], "caution": "Some of these results are doubtful; see the notes after them.", "structure": {"cell": {"a": 4.328, "c": 10.1}, "sites": [["La", "2g", 0, 0.5, 0.2599], ["Cr", "1a", 0, 0, 0], ["Rh", "1b", 0.5, 0.5, 0], ["Rh", "2g", 0, 0.5, 0.6138], ["As", "1c", 0.5, 0.5, 0.5], ["As", "1d", 0, 0, 0.5], ["As", "2g", 0, 0.5, 0.8612]], "relaxed_in": "r²SCAN", "starting_structure": "a calculated one from the Alexandria database"}, "values": {"sites": {"La": {"Vzz_1e21_V_per_m2": -0.95, "asymmetry": 0.09, "isotope": "139La", "quadrupole_coupling_size_MHz": 4.74, "highest_NQR_line_MHz": 1.02}, "Cr": {"Vzz_1e21_V_per_m2": -1.74, "asymmetry": 0.0, "isotope": "53Cr", "quadrupole_coupling_size_MHz": 6.32, "highest_NQR_line_MHz": 3.16}, "Rh1": {"Vzz_1e21_V_per_m2": -4.73, "asymmetry": 0.0}, "Rh2": {"Vzz_1e21_V_per_m2": -4.02, "asymmetry": 0.35}, "As1": {"Vzz_1e21_V_per_m2": -9.21, "asymmetry": 0.0, "Vzz_axis": "along c", "isotope": "75As", "quadrupole_coupling_size_MHz": 69.3, "highest_NQR_line_MHz": 34.6}, "As2": {"Vzz_1e21_V_per_m2": -9.28, "asymmetry": 0.0, "Vzz_axis": "along c", "isotope": "75As", "quadrupole_coupling_size_MHz": 69.8, "highest_NQR_line_MHz": 34.9}, "As3": {"Vzz_1e21_V_per_m2": -3.93, "asymmetry": 0.71, "Vzz_axis": "at right angles to c", "isotope": "75As", "quadrupole_coupling_size_MHz": 29.5, "highest_NQR_line_MHz": 16.0}}}, "ground_state": {"method": "r²SCAN", "program": "dft", "energy_above_hull_meV_per_atom": 24, "magnetic_order": "ferromagnetic", "kind_of_order_is_decided_in_this_method": false}, "notes_on_the_results": {"notes": ["By Löwdin's projections, As1's p orbital along the axis of Vzz holds 1.27 electrons, and the two across it 1.11 each on average; As2's p orbital along the axis of Vzz holds 1.27 electrons, and the two across it 1.10 each on average; As3's p orbital along the axis of Vzz holds 1.30 electrons, and the two across it 1.24 each on average. These counts move charge from anions to cations, so they compare only between sites with like neighbours, and to about 0.03 electron. In our tests an imbalance of under 0.2 electron followed the gradient poorly.", "At La, Cr, Rh1 and Rh2, a coarser mesh of k-points may change the gradient by up to a quarter, or by 0.04 × 10²¹ V/m² where it is small.", "The remaining notes are on the crystal's structure and ground state.", "The magnetic order is undecided, since the lowest states are too close to rank with confidence."]}, "run_times": {"this_property": ["r²SCAN single point with electric field gradients, 2 runs (10 atoms, spin-polarised): 64 s (968 k-points) and 2.5 min (2,048 k-points) on 16 vCPUs (AMD EPYC).", "r²SCAN single point (10 atoms, 512 k-points, spin-polarised): 54 s on 16 vCPUs (AMD EPYC).", "Together these used 71 vCPU-minutes."]}}